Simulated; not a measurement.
{"formula": "Cu2InAlSe4", "space_group": "I-42m", "property": "point defect", "of": {"defect": "Se vacancy"}, "method": {"name": "DD-RSH-CAM supercell at one k-point, with the atoms held where r²SCAN left them after a search in PBEsol, and corrected for its size", "program": "VASP 6.6.1, with our DFT code for the band gap and the permittivities, and pydefect 0.10.1 for the correction", "known_error": "Seven anion vacancies' levels were 0.2 eV from measured ones on average."}, "notes": ["Those differ slightly, which adds to the error of any difference between the runs, and can by itself fail a check.", "The remaining notes are on the crystal's structure and ground state.", "r²SCAN puts Cu's and Ag's filled d levels too high, so such a compound's gap is typically 0.6 to 1.1 eV too narrow, and can close."], "caution": "Some of these results are doubtful; see the notes after them.", "structure": {"cell": {"a": 5.694, "c": 11.354}, "sites": [["Cu", "4d", 0, 0.5, 0.25], ["In", "2a", 0, 0, 0], ["Al", "2b", 0, 0, 0.5], ["Se", "8i", 0.2341, 0.2341, 0.3673]], "relaxed_in": "r²SCAN", "starting_structure": "a calculated one from the Alexandria database"}, "values": {"host_band_gap_eV": 1.69, "stable_charges": [0], "further_charges_may_be_stable": true, "transition_levels": []}, "ground_state": {"method": "r²SCAN", "program": "our DFT code", "energy_above_hull_meV_per_atom": 5, "magnetic_order": "none"}, "notes_on_the_results": {"notes": ["Charges from +2 to 0 were calculated, in a supercell of 48 atoms whose images lie 10.6 Å apart. There, at one mean-value k-point, away from Γ, VASP relaxed six defect structures with PBEsol, and then, with r²SCAN, the best at each charge that the defect held. A relaxation stops, often at its first step in the second functional, once it is predicted to gain under 4 meV more in the first or 8 meV in the second, and that gain is counted. One that runs out of steps may have up to 50 meV left. The size correction (after Kumagai and Oba) uses a static permittivity of 9.9 to 10.8 by axis, from our DFT code's perturbation theory with r²SCAN. That functional gives this crystal a direct gap of only 0.43 eV, so the permittivity is a rough one, from a coarse k-mesh that avoids the points of high symmetry.", "VASP then ran DD-RSH-CAM on one of the defect's structures and on the perfect cell, with the atoms held. Those are the states that were stable in r²SCAN or might become so, and the hybrid hasn't tested any other charge. The valence-band top is the perfect cell's highest level, moved by r²SCAN's step from its k-point to the true top, and the gap of 1.7 eV is DD-RSH-CAM's by our DFT code. DD-RSH-CAM's share of exact exchange falls from 100% at short range to 11% at long range, which is the inverse of the crystal's electronic permittivity, and is half way between at 0.4 Å. In our tests DD-RSH-CAM gives Cu₂O its measured gap, but makes those of CuCl, CuBr and CuI 0.5 to 0.8 eV too wide.", "The defect is neutral at every Fermi level, with no level found in the gap. No positive state was found to be stable in the gap. No negative state was found to be stable in the gap.", "Counting from the valence-band top, the study from r²SCAN's energies, in HSE06's gap of 1.2 eV, has no level in the gap.", "At a charge of 0, its nearest Al (at first 2.41 Å away) moves about 0.15 Å inwards, its 2 nearest Cu (at first 2.42 Å away) move about 0.6 Å outwards, and its nearest In (at first 2.62 Å away) moves about 0.7 Å inwards.", "No run was made at a negative charge, since the search stops where PBEsol shows no level of the defect's own for more electrons, so such a state isn't ruled out.", "Another form of this crystal is 1 meV per atom lower, so this one may be unstable to a distortion that this supercell can't hold."]}, "run_times": {"this_property": ["Our DFT code, r²SCAN DFPT permittivity and Born charges with their ground state (8 atoms, 200 k-points, further k-points of its own for the field's response): 39 s on 16 vCPUs (AMD EPYC).", "Our DFT code, RPA@r²SCAN dielectric matrix at one q-point with its ground state (8 atoms, 4 k-points, 768 empty bands, 150 eV screening cutoff): 19 s on 16 vCPUs (Intel Xeon).", "Our DFT code, DD-RSH-CAM single point (8 atoms, 75 k-points): 1.9 min on 16 vCPUs (Intel Xeon).", "Our DFT code, DD-RSH-CAM's screened stand-in single point with band energies (8 atoms, 75 k-points, bands at 1 k-point): 47 s on 16 vCPUs (Intel Xeon).", "Our DFT code, r²SCAN single point (8 atoms, 75 k-points): 9 s on 4 vCPUs (Intel Xeon).", "Our DFT code, HSE06 single point with band energies (8 atoms, 75 k-points, bands at 1 k-point): 45 s on 16 vCPUs (Intel Xeon).", "Our DFT code, r²SCAN single point with band energies (8 atoms, 5×5×5 k-mesh, bands at 4 k-points): 9 s on 4 vCPUs (Intel Xeon).", "Our DFT code, r²SCAN DFPT permittivity and Born charges with their ground state (8 atoms, 75 k-points): 17 min on 4 vCPUs (Intel Xeon).", "Our DFT code, r²SCAN DFPT Γ-point phonons with their ground state (8 atoms, 75 k-points): 16 min on 16 vCPUs (Intel Xeon).", "pydefect, finite-size charge corrections, 3 runs: 2 to 4 s each on 4 vCPUs, summing to 8 s.", "Its runs, timed or not, include those on the perfect crystal, and the semilocal search for the defect's structures."]}}